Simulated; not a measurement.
{"formula": "K3Bi2NpTe6", "space_group": "C2/m", "property": "band gap", "method": {"name": "HSE06, without phonons or spin–orbit coupling", "program": "dft", "known_error": "We have no test on such magnets, and in our tests on four magnetic dioxides of actinides HSE06 missed the measured gap by 0.3 eV on average."}, "notes": ["Whether the gap is direct is judged in the zone of the magnetic cell, which is twice as large as the crystal's primitive cell and folds its bands.", "Spin–orbit coupling, which is left out, may narrow this gap.", "In our tests on 266 insulators with bismuth, it took 0.45 eV off the gap in the median, and up to 1.7.", "HSE06 with spin–orbit coupling isn't set up here for magnets.", "The remaining notes are on the crystal's structure and ground state.", "A partly filled 5f shell has several states in r²SCAN, and a calculation can end in one that is up to 0.1 eV per atom above the lowest, with another gap and another ranking of the magnetic orders.", "The ground state's moments on neptunium are the spins alone, without the orbital moments that spin–orbit coupling brings. The real moments on neptunium, and their order, may be quite different, or they may vanish.", "The ground state's band edges weren't searched for again with spin–orbit coupling, so its gap with that may be too wide. The ground state's two gaps alone don't show whether spin–orbit coupling has inverted the bands.", "r²SCAN+rVV10 can choose the wrong magnetic order, or give one to a crystal that really has none."], "values": {"band_gap_eV": 2.27, "gap_type": "indirect", "least_direct_gap_eV": 2.34, "band_gap_with_spin_orbit_eV": null}, "structure": {"cell": {"a": 7.882, "b": 13.651, "c": 8.569, "beta": 107.86}, "sites": [["K", "2a", 0, 0, 0], ["K", "4g", 0, 0.3331, 0], ["Bi", "4h", 0, 0.1667, 0.5], ["Np", "2d", 0, 0.5, 0.5], ["Te", "4i", 0.2366, 0, 0.7163], ["Te", "8j", 0.2398, 0.3322, 0.716]], "relaxed_in": "r²SCAN+rVV10", "starting_structure": "a calculated one from the Alexandria database"}, "ground_state": {"method": "r²SCAN+rVV10", "program": "dft", "energy_above_hull_meV_per_atom": 5, "band_gap_eV": 1.47, "band_gap_with_spin_orbit_eV": 0.63, "magnetic_order": "antiferromagnetic"}, "notes_on_the_results": {"notes": ["The remaining notes are on the crystal's structure and ground state.", "The spins lie 7.9 Å or more apart and hardly couple, so they would be paramagnetic at all but the lowest temperatures."]}, "run_times": {"this_property": ["HSE06 single point with band energies, 2 runs (24 atoms, 8 k-points, bands at 6 k-points, spin-polarised): 33 to 37 min each on 32 vCPUs (Intel Xeon).", "PBEsol+U single point, with its SCF unconverged (24 atoms, 4 k-points, spin-polarised): 3.5 min on 4 vCPUs (Intel Xeon).", "PBEsol+U single point, 2 runs (24 atoms, 4 k-points, spin-polarised): 40 s to 18 min each on 4 vCPUs (Intel Xeon).", "PBEsol+U search for the lowest filling of the orbitals (24 atoms, 4 k-points, spin-polarised, light settings): 12 min on 4 vCPUs (Intel Xeon).", "Together these used 40 vCPU-hours."]}}